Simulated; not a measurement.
{"material": "amorphous Ca₀.₇Zr₀.₃O₁.₃ on 4H-SiC", "family": "amorphous insulators on GaN and silicon carbide", "design": {"channel": "4H-SiC", "host": "Ca", "guest": "Zr", "share": 0.3, "nitrogen": 0}, "what": "one cell of amorphous Ca₀.₇Zr₀.₃O₁.₃", "formula": "Ca33Zr14O61", "method": "Quenched from the melt with the learned potential PET-MAD, which also gave the vibrations, and relaxed with its cell in r²SCAN (our DFT code). The gap with vibrations is from one snapshot, so its difference from the gap at rest is noisy. A gap is at Γ. It passes over one filled level for every 20 anions, and up to as many empty ones that are spread over fewer than ten atoms. The optical permittivity is from r²SCAN in VASP.", "check_against_measurements": {"summary": "Barriers for holes were compared with 18 photoemission values from three groups, mostly of simple oxides on GaN. A change of insulator within one group's values was 0.63 eV off, against 1.03 eV for predicting no change, but among the metal oxides alone it was hardly better than predicting no change. Barriers for electrons failed the same check (1.6 eV off, no better than no change), and oxynitrides, the interface's own dipole and the other properties are unchecked.", "properties": {"barrier for holes": {"bar": "missed, with an error in a change of 0.63 eV, where 0.5 was allowed and predicting no change gives 1.03", "least_change_taken_as_resolved": "0.65 eV"}}, "failed": {"barrier for electrons": "an error in a change of 1.63 eV, against a bar of 0.50 and 1.60 for predicting no change"}}, "known_limit": "Against 12 measured cases on GaN and SiC, ten of this method's conduction edges were within about 0.8 eV, as often high as low. MgO's was about 3 eV too low, and that of an oxide of Al and Ti 1.5 eV too high. So a change in the barrier for electrons between insulators was no better than predicting none.", "caveats": ["By our own rule, a cell is partly crystallised if its cations' strongest Bragg peak is over half a perfect crystal's. Glassy ones have 0.15 to 0.4 of it, and some lie between.", "The hybrid's gaps of these glasses can miss those of real films by about 2 eV either way. Silica's is 9.9 eV against a measured 8.9 (Afanas'ev and Stesmans, 2000), and MgO's barriers on GaN are 2.3 eV for holes and 0.1 for electrons, against a measured 1.2 and 2.8 (Supardan and colleagues, 2019)."], "quench_ps": 13.8, "partly_crystallised": false, "density_g_cm3": 3.414, "optical_permittivity_zz": 3.268, "gap_ev": {"r2scan": 3.678, "hse06": 4.63, "dielectric_dependent_pbe0": 5.846, "dielectric_dependent_pbe0_with_vibrations": 5.34}, "cations": {"Ca": {"anions_around": 5.424, "median_bond_angstrom": 2.34}, "Zr": {"anions_around": 5.429, "median_bond_angstrom": 2.08}}, "largest_force_left_ev_angstrom": 0.029, "structure_from_learned_potential": {"lattice_angstrom": [[12.019, 0.0, 0.0], [0.0, 12.019, 0.0], [0.0, 0.0, 12.019]], "sites_fractional": [["O", 0.391, 0.853, 0.0355], ["Ca", 0.9461, 0.0291, 0.3168], ["O", 0.0408, 0.7434, 0.8993], ["O", 0.2775, 0.6395, 0.0057], ["Ca", 0.4922, 0.1221, 0.3277], ["Ca", 0.1951, 0.6539, 0.8279], ["O", 0.0076, 0.1125, 0.5313], ["Zr", 0.0064, 0.4293, 0.7534], ["Ca", 0.0829, 0.7855, 0.316], ["O", 0.621, 0.6434, 0.7206], ["O", 0.1333, 0.5331, 0.6991], ["Zr", 0.7702, 0.9756, 0.8827], ["Ca", 0.2618, 0.2254, 0.1684], ["Zr", 0.71, 0.7211, 0.1195], ["O", 0.4455, 0.9467, 0.6096], ["O", 0.2831, 0.4122, 0.0373], ["Ca", 0.2476, 0.3973, 0.6418], ["Ca", 0.9278, 0.5688, 0.2282], ["O", 0.9145, 0.8511, 0.234], ["O", 0.9196, 0.9118, 0.6987], ["O", 0.5497, 0.0659, 0.1576], ["O", 0.701, 0.0986, 0.9794], ["O", 0.9478, 0.6831, 0.4053], ["O", 0.3747, 0.7098, 0.7675], ["O", 0.5136, 0.2835, 0.4219], ["Ca", 0.7475, 0.5036, 0.7], ["Zr", 0.2566, 0.7786, 0.1022], ["O", 0.1561, 0.9048, 0.0622], ["O", 0.0619, 0.2212, 0.3284], ["O", 0.3065, 0.1069, 0.335], ["O", 0.0663, 0.4469, 0.1747], ["O", 0.3176, 0.79, 0.2562], ["O", 0.3563, 0.1507, 0.0203], ["Ca", 0.2986, 0.991, 0.9415], ["Ca", 0.5381, 0.8067, 0.9097], ["Ca", 0.3027, 0.8307, 0.6344], ["Zr", 0.4707, 0.6023, 0.6858], ["O", 0.447, 0.4858, 0.8199], ["O", 0.1898, 0.7723, 0.475], ["O", 0.529, 0.1986, 0.6434], ["Ca", 0.0537, 0.9176, 0.54], ["O", 0.706, 0.8637, 0.0213], ["Ca", 0.7414, 0.2603, 0.8549], ["Zr", 0.4851, 0.3277, 0.7643], ["O", 0.9293, 0.4242, 0.3518], ["O", 0.8918, 0.6289, 0.6829], ["O", 0.7654, 0.0972, 0.7654], ["O", 0.8532, 0.6566, 0.0608], ["Ca", 0.8249, 0.0483, 0.5885], ["Ca", 0.9762, 0.2793, 0.1715], ["O", 0.6511, 0.3508, 0.7151], ["Zr", 0.3871, 0.4054, 0.4151], ["Ca", 0.7682, 0.7825, 0.6571], ["Ca", 0.066, 0.6605, 0.5853], ["O", 0.9396, 0.4012, 0.6048], ["O", 0.1127, 0.2188, 0.0585], ["Ca", 0.3238, 0.6582, 0.4043], ["Ca", 0.8666, 0.5295, 0.4856], ["O", 0.4505, 0.7126, 0.5401], ["Ca", 0.118, 0.1406, 0.6853], ["O", 0.1127, 0.9716, 0.3594], ["O", 0.5507, 0.2675, 0.9099], ["Ca", 0.5811, 0.0286, 0.7154], ["Zr", 0.5506, 0.8602, 0.5071], ["O", 0.2945, 0.3486, 0.2967], ["O", 0.2483, 0.4963, 0.4694], ["O", 0.6886, 0.7428, 0.4776], ["Ca", 0.738, 0.0073, 0.1444], ["Ca", 0.3648, 0.1312, 0.6018], ["O", 0.4878, 0.9361, 0.3742], ["O", 0.072, 0.51, 0.919], ["Ca", 0.9817, 0.8005, 0.0666], ["O", 0.6766, 0.8735, 0.7966], ["O", 0.1117, 0.6767, 0.1567], ["O", 0.2189, 0.0166, 0.5609], ["Ca", 0.1248, 0.4083, 0.3524], ["Ca", 0.2264, 0.2743, 0.9185], ["Zr", 0.0374, 0.8843, 0.8107], ["Ca", 0.4966, 0.8775, 0.1941], ["Ca", 0.9223, 0.276, 0.4682], ["Ca", 0.2945, 0.9245, 0.3898], ["O", 0.3344, 0.2535, 0.7552], ["O", 0.4415, 0.4371, 0.6037], ["O", 0.8751, 0.9145, 0.4524], ["Zr", 0.5221, 0.122, 0.9965], ["Ca", 0.0367, 0.0591, 0.0341], ["O", 0.8578, 0.4269, 0.8392], ["O", 0.67, 0.9448, 0.5747], ["Ca", 0.9071, 0.6119, 0.89], ["O", 0.4877, 0.0064, 0.8858], ["O", 0.6804, 0.8426, 0.2459], ["O", 0.1321, 0.7989, 0.6998], ["O", 0.9247, 0.9409, 0.9391], ["Ca", 0.4323, 0.5303, 0.001], ["Zr", 0.1633, 0.132, 0.426], ["O", 0.7527, 0.2039, 0.498], ["O", 0.7535, 0.636, 0.2707], ["O", 0.5702, 0.6656, 0.0533], ["Zr", 0.1569, 0.5178, 0.0589], ["O", 0.1006, 0.2995, 0.7732], ["O", 0.8969, 0.1079, 0.1592], ["Ca", 0.6197, 0.5857, 0.3972], ["Zr", 0.8116, 0.7904, 0.3606], ["Zr", 0.6324, 0.3019, 0.5445], ["O", 0.2249, 0.2484, 0.5321], ["O", 0.6942, 0.4591, 0.5132], ["O", 0.4537, 0.5343, 0.3449], ["O", 0.1369, 0.0203, 0.8363]]}, "structure_after_r2scan": {"lattice_angstrom": [[11.928, -0.112, -0.174], [-0.112, 11.921, 0.27], [-0.174, 0.27, 12.242]], "sites_fractional": [["O", 0.3876, 0.8502, 0.0446], ["Ca", 0.9534, 0.0314, 0.2975], ["O", 0.0454, 0.7394, 0.9067], ["O", 0.2782, 0.6364, 0.0158], ["Ca", 0.497, 0.1249, 0.3223], ["Ca", 0.2009, 0.6539, 0.8328], ["O", 0.0175, 0.1223, 0.5353], ["Zr", 0.0086, 0.4333, 0.7533], ["Ca", 0.0874, 0.7851, 0.3224], ["O", 0.6291, 0.6334, 0.7152], ["O", 0.1415, 0.5373, 0.7009], ["Zr", 0.7621, 0.9704, 0.8911], ["Ca", 0.2675, 0.2275, 0.1587], ["Zr", 0.7089, 0.717, 0.1277], ["O", 0.4467, 0.9529, 0.5931], ["O", 0.2845, 0.4048, 0.0381], ["Ca", 0.2421, 0.4011, 0.6328], ["Ca", 0.9302, 0.5674, 0.2191], ["O", 0.9179, 0.8436, 0.2342], ["O", 0.9264, 0.9017, 0.682], ["O", 0.5483, 0.07, 0.1556], ["O", 0.6963, 0.0973, 0.9777], ["O", 0.9487, 0.7094, 0.4344], ["O", 0.3889, 0.7141, 0.7775], ["O", 0.498, 0.2723, 0.4378], ["Ca", 0.7585, 0.4999, 0.6928], ["Zr", 0.2515, 0.7734, 0.1112], ["O", 0.1535, 0.9021, 0.0661], ["O", 0.0516, 0.2174, 0.3199], ["O", 0.3103, 0.1131, 0.3393], ["O", 0.0528, 0.4404, 0.1623], ["O", 0.309, 0.7924, 0.2647], ["O", 0.3522, 0.1486, 0.0132], ["Ca", 0.295, 0.9864, 0.9429], ["Ca", 0.5263, 0.8037, 0.9181], ["Ca", 0.3079, 0.8336, 0.6379], ["Zr", 0.4734, 0.6011, 0.6932], ["O", 0.442, 0.4815, 0.8237], ["O", 0.1947, 0.7765, 0.4852], ["O", 0.5316, 0.1955, 0.6543], ["Ca", 0.0527, 0.9216, 0.5362], ["O", 0.7036, 0.8628, 0.03], ["Ca", 0.7398, 0.2547, 0.8507], ["Zr", 0.4802, 0.3271, 0.7592], ["O", 0.9383, 0.4366, 0.3591], ["O", 0.8996, 0.6323, 0.7107], ["O", 0.7654, 0.0897, 0.7679], ["O", 0.8474, 0.6526, 0.0636], ["Ca", 0.826, 0.0485, 0.5898], ["Ca", 0.9779, 0.2688, 0.1487], ["O", 0.6485, 0.3542, 0.7141], ["Zr", 0.373, 0.3984, 0.4115], ["Ca", 0.7652, 0.7777, 0.67], ["Ca", 0.0594, 0.6697, 0.5979], ["O", 0.9324, 0.4197, 0.6063], ["O", 0.1157, 0.217, 0.0485], ["Ca", 0.3222, 0.6581, 0.4156], ["Ca", 0.8608, 0.54, 0.4692], ["O", 0.4512, 0.7157, 0.5475], ["Ca", 0.14, 0.14, 0.6864], ["O", 0.1143, 0.9744, 0.3628], ["O", 0.5484, 0.2684, 0.9073], ["Ca", 0.5768, 0.0202, 0.7166], ["Zr", 0.5547, 0.8604, 0.5078], ["O", 0.2918, 0.3583, 0.2801], ["O", 0.2407, 0.4936, 0.4593], ["O", 0.691, 0.7454, 0.4792], ["Ca", 0.7332, 0.0069, 0.144], ["Ca", 0.3791, 0.1418, 0.5702], ["O", 0.4948, 0.9389, 0.3716], ["O", 0.08, 0.5033, 0.9166], ["Ca", 0.9787, 0.7993, 0.0662], ["O", 0.6708, 0.8647, 0.8068], ["O", 0.1088, 0.6697, 0.1648], ["O", 0.2229, 0.0251, 0.5588], ["Ca", 0.1201, 0.406, 0.3392], ["Ca", 0.2284, 0.2784, 0.9104], ["Zr", 0.0348, 0.8778, 0.8072], ["Ca", 0.4933, 0.8793, 0.1998], ["Ca", 0.9232, 0.2846, 0.4769], ["Ca", 0.2986, 0.9286, 0.3963], ["O", 0.3281, 0.2489, 0.743], ["O", 0.4373, 0.4415, 0.6115], ["O", 0.8598, 0.9426, 0.4317], ["Zr", 0.5189, 0.1211, 0.9919], ["Ca", 0.039, 0.0562, 0.014], ["O", 0.8635, 0.4161, 0.8406], ["O", 0.6733, 0.9378, 0.5873], ["Ca", 0.9085, 0.6009, 0.9], ["O", 0.483, 0.0031, 0.8864], ["O", 0.6764, 0.8373, 0.2466], ["O", 0.1418, 0.8012, 0.7103], ["O", 0.922, 0.9316, 0.9287], ["Ca", 0.434, 0.5254, 0.0006], ["Zr", 0.1618, 0.1362, 0.4237], ["O", 0.7515, 0.2108, 0.507], ["O", 0.7619, 0.6331, 0.2825], ["O", 0.5697, 0.6575, 0.0607], ["Zr", 0.1602, 0.5096, 0.0585], ["O", 0.1009, 0.3001, 0.7618], ["O", 0.9006, 0.0984, 0.1345], ["Ca", 0.6146, 0.5917, 0.4006], ["Zr", 0.8123, 0.8003, 0.3642], ["Zr", 0.6293, 0.3029, 0.5501], ["O", 0.2381, 0.2647, 0.5061], ["O", 0.6919, 0.4595, 0.5097], ["O", 0.4482, 0.5351, 0.3556], ["O", 0.1319, 0.0175, 0.8374]]}, "run_times": ["r²SCAN and HSE06 on the channel's crystal in our DFT code (8 atoms): 8 s on 16 vCPUs (Intel Xeon).", "melt, quench and vibrations of the glass with PET-MAD, 6 runs (108 atoms): 2,008 to 2,227 s each on 4 vCPUs (AMD EPYC).", "r²SCAN relaxation of the glass in our DFT code, 6 runs (108 atoms): 171 to 905 s each on 16 vCPUs (Intel Xeon).", "levels of the glass in our DFT code, once with HSE06 and twice with dielectric-dependent PBE0, 6 runs (108 atoms): 386 to 726 s each on 16 vCPUs (Intel Xeon).", "melt and quench of the insulator on the channel with PET-MAD, 10 runs (279 atoms): 789 to 1,570 s each on 16 vCPUs (AMD EPYC, Intel Xeon).", "r²SCAN relaxation of the stack in our DFT code, 10 runs (375 atoms): 189 to 492 s each on 16 vCPUs (Intel Xeon)."]}